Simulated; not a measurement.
{"formula": "C14H10ClN3O3S", "space_group": "P-1", "property": "Bader charges", "method": {"name": "r²SCAN+rVV10, with Bader's analysis of the density", "program": "our DFT code", "known_error": "In our tests on over 100 crystals, our DFT code's and VASP's mean charges of an element differed by 0.01 e in the median, and by about 0.3 e at most, in perchlorates, where our DFT code's match a calculation with all the electrons."}, "notes": ["Sites are numbered by element in the order of the structure's list, and are given only where an element's atoms differ by 0.05 e or more.", "A Bader charge is not an oxidation state: in a salt it's usually smaller, and in an alloy it also counts how the atoms share the space.", "Our own script averages the atoms' charges, and gives any maximum of the density on a bond between two like atoms of a non-metal or metalloid to those atoms.", "The remaining notes are on the crystal's structure and ground state.", "In a crystal of molecules, the gap in r²SCAN+rVV10 was typically 35 to 45% narrower than by G₀W₀ in our tests."], "values": {"mean_charges_e": {"C": 0.21, "H": 0.18, "O": -0.73, "N": -0.76, "S": 0.01, "Cl": -0.23}, "charges_of_unlike_sites_e": {"C1": -0.01, "C2": 0.01, "C3": 0.22, "C4": 0.0, "C5": 0.02, "C6": 0.05, "C7": -0.03, "C8": 0.01, "C9": -0.02, "C10": 1.51, "C11": 0.02, "C12": 0.02, "C13": 0.4, "C14": 0.75, "H1": 0.06, "H2": 0.14, "H3": 0.47, "H4": 0.08, "H5": 0.13, "H6": 0.08, "H7": 0.08, "H8": 0.12, "H9": 0.09, "H10": 0.53, "O1": -0.5, "O2": -1.21, "O3": -0.5, "N1": -1.3, "N2": 0.35, "N3": -1.34}, "mean_basin_volumes_Å3": {"C": 9.9, "H": 5.5, "O": 16.4, "N": 11.4, "S": 29.9, "Cl": 29.6}}, "structure": {"cell": {"a": 5.755, "b": 9.844, "c": 12.729, "alpha": 89.41, "beta": 97.38, "gamma": 103.77}, "sites": [["C", "2i", 0.0218, 0.1232, 0.1367], ["C", "2i", 0.0486, 0.2126, 0.7675], ["C", "2i", 0.0596, 0.3026, 0.8525], ["C", "2i", 0.0714, 0.2576, 0.2995], ["C", "2i", 0.101, 0.6127, 0.1449], ["C", "2i", 0.1268, 0.6902, 0.7404], ["C", "2i", 0.1436, 0.1631, 0.2369], ["C", "2i", 0.1305, 0.793, 0.3168], ["C", "2i", 0.1754, 0.8238, 0.9016], ["C", "2i", 0.2059, 0.2956, 0.407], ["C", "2i", 0.2505, 0.7301, 0.8404], ["C", "2i", 0.2803, 0.6193, 0.2298], ["C", "2i", 0.2959, 0.7102, 0.3149], ["C", "2i", 0.3696, 0.1676, 0.5585], ["H", "2i", 0.0808, 0.0502, 0.0893], ["H", "2i", 0.0889, 0.5442, 0.0778], ["H", "2i", 0.1077, 0.0882, 0.4381], ["H", "2i", 0.143, 0.86, 0.3853], ["H", "2i", 0.1793, 0.1498, 0.7674], ["H", "2i", 0.2964, 0.1211, 0.2677], ["H", "2i", 0.2749, 0.8549, 0.9791], ["H", "2i", 0.4053, 0.6897, 0.8702], ["H", "2i", 0.4088, 0.5547, 0.23], ["H", "2i", 0.4899, 0.6223, 0.4369], ["O", "2i", 0.275, 0.3969, 0.0113], ["O", "2i", 0.2914, 0.4149, 0.4412], ["O", "2i", 0.3657, 0.2182, 0.9439], ["N", "2i", 0.2291, 0.1785, 0.464], ["N", "2i", 0.2464, 0.3067, 0.9418], ["N", "2i", 0.4763, 0.7146, 0.402], ["S", "2i", 0.3314, 0.0107, 0.6149], ["Cl", "2i", 0.2338, 0.5828, 0.6611]], "relaxed_in": "r²SCAN+rVV10", "starting_structure": "a measured one from the Crystallography Open Database"}, "ground_state": {"method": "r²SCAN+rVV10", "program": "our DFT code", "energy_above_hull_meV_per_atom": 353, "magnetic_order": "none"}, "notes_on_the_results": {"notes": ["The basins leave out 3% of the cell, where the density is under 0.001 electrons per bohr³.", "The remaining notes are on the crystal's structure and ground state.", "Its volume ends 7% smaller than in the measured structure from which it began. The calculation leaves out thermal and zero-point expansion."]}, "run_times": {"this_property": ["Our DFT code, r²SCAN+rVV10 single point with Bader charges (64 atoms, 72 k-points): 34 s on 16 vCPUs (AMD EPYC)."]}}